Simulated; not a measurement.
{"formula": "GaRuO4", "space_group": "P2_1/c", "property": "phonon spectrum", "method": {"name": "harmonic phonons by finite displacements in r²SCAN", "program": "The DFT code for the forces and phonopy 4.13 for the interpolation, with our own scripts for the force constants and sums", "known_error": "In our tests of r²SCAN on magnetic insulators, mostly with a U, the highest optical frequency at Γ, without any longitudinal shift, was typically 1% from the measured one and at worst 35% (17 crystals), and the entropy, which lacks the spins' part, up to 22% too low (4)."}, "notes": ["The force constants are from frozen waves at 10 distinct wavevectors, on a superlattice that is at least 10 Å across.", "The LO–TO splitting is from Born charges and ε∞ found by perturbation theory with PBEsol+U, on the crystal as relaxed in PBEsol+U, with a U of 3.5 eV on Ru, so the longitudinal modes and the highest frequency are less sure than the rest.", "The sums over the modes are given whether or not the crystal survives to each temperature, and leave out anharmonicity, thermal expansion and the spins' part.", "An instability between the calculated wavevectors could be missed, as could a weak one to a uniform strain.", "The Debye temperature is that of a Debye spectrum with the same mean frequency, and can lie far from the usual one, which rests on the sound waves.", "The dispersion's lines are in the reciprocal axes of the conventional cell, and run from Γ up to the wave that doubles the primitive cell. A point with * is interpolated, which is least sure for the lowest branches, and can make a real mode imaginary. At ζ = 0 the longitudinal modes have their shift for that direction.", "Wavevectors q are in the reciprocal axes of the conventional cell.", "The remaining notes are on the crystal's structure and ground state.", "r²SCAN can choose the wrong magnetic order, or give one to a crystal that really has none."], "caution": "The crystal's structure or ground state is in some doubt; see the notes after the results.", "structure": {"cell": {"a": 5.458, "b": 4.537, "c": 5.451, "beta": 113.34}, "sites": [["Ga", "2a", 0, 0, 0], ["Ru", "2d", 0.5, 0, 0.5], ["O", "4e", 0.1587, 0.1931, 0.3536], ["O", "4e", 0.3501, 0.7016, 0.6594]], "relaxed_in": "r²SCAN", "starting_structure": "a calculated one from the Alexandria database"}, "values": {"has_imaginary_modes": false, "highest_frequency_cm-1": 780, "optical_frequencies_at_gamma_cm-1": [134, 135, 142, 160, 168, 182, 263, 283, 292, 292, 296, 301, 334, 340, 355, 369, 407, 408, 417, 430, 494, 505, 524, 538, 544, 572, 601, 635, 651, 652, 678, 694, 780], "frequencies_at_zone_boundary_cm-1": {"q = (1/2, 0, 0)": [103, 118, 127, 139, 186, 209, 214, 220, 227, 244, 266, 279, 281, 288, 305, 313, 330, 350, 376, 379, 415, 455, 458, 462, 468, 470, 553, 570, 579, 609, 632, 676, 685, 714, 723, 768], "q = (1/2, 1/2, 1/2)": [104, 104, 129, 129, 145, 145, 171, 171, 262, 262, 282, 282, 299, 299, 300, 300, 330, 330, 385, 385, 420, 420, 470, 470, 521, 521, 522, 522, 600, 600, 654, 654, 658, 658, 755, 755], "q = (0, 0, 1/2)": [117, 117, 126, 126, 202, 202, 214, 214, 245, 245, 252, 252, 274, 274, 314, 314, 339, 339, 384, 384, 446, 446, 457, 457, 521, 521, 542, 542, 592, 592, 654, 654, 687, 687, 755, 755], "q = (1/2, 1/2, 0)": [126, 126, 140, 140, 192, 192, 203, 203, 251, 251, 274, 274, 285, 285, 301, 301, 327, 327, 368, 368, 441, 441, 467, 467, 504, 504, 543, 543, 605, 605, 641, 641, 692, 692, 755, 755], "q = (1/2, 0, 1/2)": [130, 130, 149, 149, 175, 175, 194, 194, 221, 221, 291, 291, 310, 310, 323, 323, 330, 330, 387, 387, 420, 420, 486, 486, 489, 489, 535, 535, 589, 589, 657, 657, 698, 698, 758, 758], "q = (0, 1/2, 0)": [132, 132, 136, 136, 172, 172, 204, 204, 212, 212, 265, 265, 303, 303, 311, 311, 320, 320, 386, 386, 420, 420, 479, 479, 509, 509, 528, 528, 591, 591, 647, 647, 704, 704, 762, 762], "q = (0, 1/2, 1/2)": [139, 139, 140, 140, 191, 191, 206, 206, 258, 258, 268, 268, 275, 275, 306, 306, 319, 319, 373, 373, 439, 439, 470, 470, 475, 475, 539, 539, 585, 585, 636, 636, 696, 696, 755, 755]}, "dispersion_cm-1": {"(ζ, 0, 0)": {"ζ = 0": [0, 0, 0, 134, 135, 143, 168, 170, 182, 263, 287, 292, 296, 301, 321, 340, 348, 362, 369, 407, 408, 417, 483, 494, 505, 538, 541, 544, 601, 619, 635, 651, 678, 694, 713, 780], "ζ = 1/4*": [62, 73, 131, 144, 158, 163, 173, 182, 204, 263, 267, 280, 294, 312, 322, 333, 344, 352, 352, 399, 412, 429, 468, 491, 493, 507, 542, 555, 588, 615, 631, 669, 675, 701, 724, 776], "ζ = 1/2": [103, 118, 127, 139, 186, 209, 214, 220, 227, 244, 266, 279, 281, 288, 305, 313, 330, 350, 376, 379, 415, 455, 458, 462, 468, 470, 553, 570, 579, 609, 632, 676, 685, 714, 723, 768]}, "(0, ζ, 0)": {"ζ = 0": [0, 0, 0, 135, 135, 142, 160, 168, 182, 267, 283, 292, 292, 296, 328, 334, 355, 364, 380, 407, 408, 417, 430, 494, 510, 524, 544, 553, 572, 635, 647, 652, 678, 694, 717, 780], "ζ = 1/4*": [77, 98, 113, 139, 140, 163, 169, 181, 197, 252, 254, 288, 292, 304, 316, 321, 346, 351, 379, 399, 412, 423, 438, 489, 512, 523, 540, 544, 586, 608, 618, 678, 687, 695, 742, 776], "ζ = 1/2": [132, 132, 136, 136, 172, 172, 204, 204, 212, 212, 265, 265, 303, 303, 311, 311, 320, 320, 386, 386, 420, 420, 479, 479, 509, 509, 528, 528, 591, 591, 647, 647, 704, 704, 762, 762]}, "(0, 0, ζ)": {"ζ = 0": [0, 0, 0, 134, 135, 142, 163, 168, 182, 263, 284, 292, 292, 296, 301, 340, 340, 369, 380, 407, 408, 417, 487, 494, 505, 532, 538, 544, 601, 615, 635, 651, 678, 694, 721, 780], "ζ = 1/4*": [69, 77, 132, 136, 142, 170, 176, 188, 203, 256, 266, 271, 291, 305, 315, 332, 341, 344, 375, 401, 421, 423, 477, 494, 505, 530, 533, 547, 592, 606, 637, 667, 674, 693, 730, 775], "ζ = 1/2": [117, 117, 126, 126, 202, 202, 214, 214, 245, 245, 252, 252, 274, 274, 314, 314, 339, 339, 384, 384, 446, 446, 457, 457, 521, 521, 542, 542, 592, 592, 654, 654, 687, 687, 755, 755]}}, "density_of_states": {"bin_width_cm-1": 40, "percent_of_modes": [0, 1, 3, 8, 8, 5, 7, 11, 6, 5, 5, 6, 6, 6, 4, 4, 5, 5, 3, 2]}, "mean_frequency_cm-1": 393, "mean_frequency_by_element_cm-1": {"Ga": 212, "Ru": 265, "O": 470}, "debye_temperature_of_the_mean_frequency_K": 754, "widest_gap_cm-1": 0, "zero_point_energy_meV_per_atom": 73.1, "vibrational_free_energy_meV_per_atom": {"50 K": 73, "100 K": 72, "200 K": 65, "298 K": 52, "600 K": -24, "1000 K": -179}, "vibrational_entropy_J_per_K_mol_atoms": {"50 K": 0.6, "100 K": 3.1, "200 K": 9.9, "298 K": 16.4, "600 K": 31.0, "1000 K": 43.1}, "isochoric_heat_capacity_J_per_K_mol_atoms": {"50 K": 1.6, "100 K": 6.2, "200 K": 13.9, "298 K": 18.3, "600 K": 22.9, "1000 K": 24.1}, "isochoric_specific_heat_at_298_K_J_per_g_K": 0.467, "mean_on_site_force_constant_N_per_m": {"Ga": 224, "Ru": 540, "O": 236}, "rms_displacement_along_one_axis_at_298_K_Å": {"Ga": 0.064, "Ru": 0.05, "O": 0.07}, "rms_displacement_along_one_axis_at_0_K_Å": {"Ga": 0.037, "Ru": 0.029, "O": 0.052}, "rms_displacement_by_axis_at_298_K_Å": {"Ga": {"a": 0.063, "b": 0.069, "c": 0.065}, "Ru": {"a": 0.051, "b": 0.052, "c": 0.05}, "O": {"a": 0.07, "b": 0.073, "c": 0.07}}}, "ground_state": {"method": "r²SCAN", "program": "dft", "energy_above_hull_meV_per_atom": 5, "magnetic_order": "antiferromagnetic"}, "notes_on_the_results": {"notes": ["The optical frequencies at Γ are without the shift of the longitudinal modes, which takes none above the highest.", "The zone's boundary is listed only where a wave doubles the cell. The softest mode there has 79% of its kinetic energy on Ru and 21% on O, and moves the atoms mostly along c. Ru moves furthest.", "The spectrum has no gap wider than 6 cm⁻¹.", "The forces are those of its calculated antiferromagnetic order at 0 K.", "The remaining notes are on the crystal's structure and ground state.", "Without a U, the gap in r²SCAN of a compound with moments on an open d shell can be several times too narrow.", "The ground state leaves out spin–orbit coupling, which is strong on Ru, and can change or remove the moments, and with them the order and any gap."]}, "run_times": {"this_property": ["r²SCAN single point, 127 runs (spin-polarised): from 43 s (24 atoms, 240 k-points) to 16 min (96 atoms, 60 k-points) on 16 vCPUs, summing to 11 h.", "PBEsol+U single point (24 atoms, 50 k-points, spin-polarised): 19 s on 4 vCPUs (AMD EPYC).", "PBEsol+U single point, 2 runs (24 atoms, spin-polarised): 13 s (144 k-points) and 18 s (192 k-points) on 16 vCPUs (AMD EPYC).", "PBEsol+U relaxation (24 atoms, 80 k-points, spin-polarised, 5 steps): 18 s on 16 vCPUs (AMD EPYC).", "PBEsol+U single point with band energies, 3 runs (24 atoms, 144 k-points, spin-polarised): from 15 s (bands at 15 k-points) to 29 s (bands at 155 k-points) on 16 vCPUs (AMD EPYC), summing to 69 s.", "PBEsol+U DFPT permittivity and Born charges with their ground state (24 atoms, 144 k-points, 1,728-point k-mesh for the field's response in a reduced basis, spin-polarised): 18 min on 32 vCPUs (Intel Xeon).", "phonopy, phonon spectrum and thermal properties from given force constants (12 atoms): 4 s on 4 vCPUs (AMD EPYC).", "phonopy, phonon density of states from given force constants (12 atoms): 3 s on 4 vCPUs (AMD EPYC).", "phonopy, phonon dispersion from given force constants (12 atoms): 2 s on 4 vCPUs (AMD EPYC).", "Together these used 178 vCPU-hours."]}}